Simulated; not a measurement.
{"material": "amorphous TaYO₄ on 4H-SiC", "family": "amorphous insulators on GaN and silicon carbide", "design": {"channel": "4H-SiC", "host": "Y", "guest": "Ta", "share": 0.5, "nitrogen": 0}, "what": "one cell of amorphous TaYO₄", "formula": "Ta16Y16O64", "method": "Quenched from the melt with the learned potential PET-MAD, which also gave the vibrations, and relaxed with its cell in r²SCAN (our DFT code). The gap with vibrations is from one snapshot, so its difference from the gap at rest is noisy. A gap is at Γ. It passes over one filled level for every 20 anions, and up to as many empty ones that are spread over fewer than ten atoms. The optical permittivity is from r²SCAN in VASP.", "check_against_measurements": {"summary": "Barriers for holes were compared with 18 photoemission values from three groups, mostly of simple oxides on GaN. A change of insulator within one group's values was 0.63 eV off, against 1.03 eV for predicting no change, but among the metal oxides alone it was hardly better than predicting no change. Barriers for electrons failed the same check (1.6 eV off, no better than no change), and oxynitrides, the interface's own dipole and the other properties are unchecked.", "properties": {"barrier for holes": {"bar": "missed, with an error in a change of 0.63 eV, where 0.5 was allowed and predicting no change gives 1.03", "least_change_taken_as_resolved": "0.65 eV"}}, "failed": {"barrier for electrons": "an error in a change of 1.63 eV, against a bar of 0.50 and 1.60 for predicting no change"}}, "known_limit": "Against 12 measured cases on GaN and SiC, ten of this method's conduction edges were within about 0.8 eV, as often high as low. MgO's was about 3 eV too low, and that of an oxide of Al and Ti 1.5 eV too high. So a change in the barrier for electrons between insulators was no better than predicting none.", "caveats": ["By our own rule, a cell is partly crystallised if its cations' strongest Bragg peak is over half a perfect crystal's. Glassy ones have 0.15 to 0.4 of it, and some lie between.", "The hybrid's gaps of these glasses can miss those of real films by about 2 eV either way. Silica's is 9.9 eV against a measured 8.9 (Afanas'ev and Stesmans, 2000), and MgO's barriers on GaN are 2.3 eV for holes and 0.1 for electrons, against a measured 1.2 and 2.8 (Supardan and colleagues, 2019)."], "quench_ps": 14.1, "partly_crystallised": false, "density_g_cm3": 6.656, "optical_permittivity_zz": 3.984, "gap_ev": {"r2scan": 4.178, "hse06": 5.24, "dielectric_dependent_pbe0": 6.015, "dielectric_dependent_pbe0_with_vibrations": 5.642}, "cations": {"Ta": {"anions_around": 5.938, "median_bond_angstrom": 1.984}, "Y": {"anions_around": 7.125, "median_bond_angstrom": 2.343}}, "largest_force_left_ev_angstrom": 0.054, "structure_from_learned_potential": {"lattice_angstrom": [[11.065, 0.0, 0.0], [0.0, 11.065, 0.0], [0.0, 0.0, 11.065]], "sites_fractional": [["O", 0.1008, 0.3114, 0.9004], ["Y", 0.3954, 0.6765, 0.5656], ["O", 0.6779, 0.1902, 0.8752], ["O", 0.5798, 0.3625, 0.9936], ["Y", 0.9178, 0.9928, 0.2913], ["Y", 0.1814, 0.8809, 0.7529], ["O", 0.5329, 0.1038, 0.1765], ["O", 0.4113, 0.5248, 0.1987], ["O", 0.5593, 0.6777, 0.6868], ["O", 0.697, 0.1883, 0.6515], ["Ta", 0.6161, 0.8274, 0.3458], ["O", 0.7862, 0.9838, 0.7073], ["Y", 0.2029, 0.4867, 0.7875], ["O", 0.5015, 0.7835, 0.915], ["Y", 0.6376, 0.8391, 0.7795], ["Ta", 0.0835, 0.4133, 0.3319], ["Ta", 0.1425, 0.2001, 0.7698], ["O", 0.852, 0.1669, 0.2046], ["Ta", 0.7171, 0.3777, 0.8902], ["O", 0.1202, 0.2434, 0.2584], ["O", 0.4587, 0.0642, 0.9341], ["Ta", 0.8162, 0.3165, 0.312], ["O", 0.1653, 0.0007, 0.3885], ["O", 0.2786, 0.6975, 0.7687], ["O", 0.9385, 0.3059, 0.4343], ["O", 0.3229, 0.2415, 0.8503], ["O", 0.7556, 0.4671, 0.3424], ["O", 0.6869, 0.8762, 0.5034], ["O", 0.2827, 0.8779, 0.9307], ["O", 0.3127, 0.4995, 0.6206], ["Ta", 0.3676, 0.3746, 0.5149], ["O", 0.402, 0.2321, 0.5933], ["O", 0.2906, 0.847, 0.5619], ["O", 0.0374, 0.817, 0.8758], ["O", 0.7667, 0.7517, 0.9428], ["O", 0.8818, 0.1122, 0.9446], ["O", 0.5368, 0.0583, 0.4448], ["O", 0.6637, 0.7203, 0.2038], ["Y", 0.698, 0.1594, 0.0723], ["Y", 0.1125, 0.8673, 0.0526], ["Ta", 0.8335, 0.141, 0.7857], ["Ta", 0.3453, 0.7087, 0.9319], ["O", 0.8225, 0.3402, 0.0148], ["O", 0.1474, 0.0746, 0.9171], ["O", 0.7008, 0.1923, 0.4108], ["Y", 0.5088, 0.1821, 0.7655], ["O", 0.037, 0.8497, 0.6152], ["Y", 0.3461, 0.0346, 0.5229], ["Y", 0.4014, 0.3997, 0.0524], ["O", 0.7327, 0.9322, 0.2591], ["O", 0.1604, 0.7835, 0.237], ["O", 0.2276, 0.361, 0.4258], ["O", 0.1985, 0.6698, 0.0333], ["O", 0.7747, 0.5056, 0.5858], ["O", 0.2922, 0.0067, 0.1258], ["Y", 0.138, 0.7918, 0.4325], ["Ta", 0.7582, 0.8229, 0.0949], ["O", 0.1675, 0.5067, 0.2173], ["O", 0.3578, 0.5302, 0.9184], ["O", 0.7357, 0.5372, 0.8268], ["Ta", 0.5388, 0.189, 0.321], ["O", 0.0665, 0.043, 0.1612], ["O", 0.3562, 0.142, 0.3423], ["O", 0.5444, 0.0036, 0.669], ["O", 0.9187, 0.8498, 0.1321], ["O", 0.5816, 0.3808, 0.7487], ["Ta", 0.6338, 0.5216, 0.6657], ["O", 0.6709, 0.9534, 0.0289], ["O", 0.5191, 0.4865, 0.5306], ["O", 0.2388, 0.07, 0.69], ["O", 0.4766, 0.8891, 0.2918], ["O", 0.4686, 0.3444, 0.3682], ["O", 0.2928, 0.2349, 0.097], ["Y", 0.9124, 0.6797, 0.8229], ["O", 0.0422, 0.5249, 0.4494], ["Ta", 0.2728, 0.6499, 0.2096], ["O", 0.2905, 0.659, 0.3855], ["Y", 0.5721, 0.5185, 0.3208], ["O", 0.8551, 0.031, 0.4932], ["O", 0.1421, 0.3299, 0.6627], ["O", 0.8476, 0.3166, 0.7691], ["O", 0.9939, 0.1306, 0.719], ["Y", 0.4725, 0.9174, 0.0861], ["Ta", 0.6826, 0.0621, 0.5448], ["Y", 0.952, 0.4194, 0.6065], ["Ta", 0.3027, 0.1158, 0.9764], ["O", 0.8074, 0.7541, 0.6762], ["Ta", 0.8769, 0.8675, 0.5656], ["O", 0.3918, 0.7389, 0.1152], ["O", 0.9484, 0.3875, 0.2157], ["O", 0.0268, 0.5472, 0.7407], ["O", 0.5499, 0.6877, 0.4204], ["Ta", 0.2104, 0.1003, 0.2556], ["O", 0.646, 0.2972, 0.2241], ["Y", 0.9986, 0.2377, 0.0681], ["O", 0.9294, 0.8182, 0.4108]]}, "structure_after_r2scan": {"lattice_angstrom": [[11.192, -0.251, 0.279], [-0.251, 10.822, -0.173], [0.279, -0.173, 11.018]], "sites_fractional": [["O", 0.1333, 0.3414, 0.9116], ["Y", 0.4053, 0.684, 0.5595], ["O", 0.6817, 0.1873, 0.8766], ["O", 0.5335, 0.3325, 0.9819], ["Y", 0.9213, 0.9942, 0.2853], ["Y", 0.1745, 0.8725, 0.7478], ["O", 0.5412, 0.1019, 0.1977], ["O", 0.4191, 0.5173, 0.1587], ["O", 0.5559, 0.6959, 0.6929], ["O", 0.7613, 0.2107, 0.638], ["Ta", 0.626, 0.8149, 0.3503], ["O", 0.8195, 0.9952, 0.7194], ["Y", 0.1848, 0.5185, 0.7828], ["O", 0.5061, 0.7996, 0.9233], ["Y", 0.6473, 0.8589, 0.7879], ["Ta", 0.0905, 0.4079, 0.3358], ["Ta", 0.1594, 0.2109, 0.7843], ["O", 0.8531, 0.1688, 0.201], ["Ta", 0.6883, 0.3875, 0.9078], ["O", 0.0959, 0.2135, 0.2842], ["O", 0.4561, 0.0524, 0.9465], ["Ta", 0.8204, 0.3388, 0.2919], ["O", 0.1693, 0.9804, 0.3877], ["O", 0.2915, 0.7126, 0.7696], ["O", 0.9308, 0.3365, 0.423], ["O", 0.3236, 0.2146, 0.8697], ["O", 0.7667, 0.4945, 0.3133], ["O", 0.6873, 0.8906, 0.4999], ["O", 0.2613, 0.8914, 0.9337], ["O", 0.2783, 0.5353, 0.5971], ["Ta", 0.3476, 0.3787, 0.5387], ["O", 0.4098, 0.2321, 0.597], ["O", 0.2821, 0.8412, 0.5607], ["O", 0.0437, 0.7649, 0.8689], ["O", 0.7751, 0.7676, 0.9229], ["O", 0.8912, 0.1368, 0.9541], ["O", 0.5348, 0.0739, 0.4608], ["O", 0.6509, 0.7152, 0.1822], ["Y", 0.6982, 0.1656, 0.0793], ["Y", 0.1035, 0.8129, 0.0543], ["Ta", 0.8422, 0.1589, 0.7982], ["Ta", 0.3619, 0.6979, 0.9234], ["O", 0.7669, 0.3732, 0.0488], ["O", 0.1302, 0.0845, 0.9124], ["O", 0.7001, 0.2132, 0.4133], ["Y", 0.5024, 0.1887, 0.7844], ["O", 0.028, 0.8397, 0.6185], ["Y", 0.3343, 0.0349, 0.5166], ["Y", 0.3461, 0.3827, 0.0229], ["O", 0.7381, 0.9231, 0.2538], ["O", 0.1471, 0.7354, 0.2298], ["O", 0.2161, 0.3546, 0.4346], ["O", 0.2105, 0.6332, 0.0045], ["O", 0.7635, 0.5107, 0.6004], ["O", 0.3094, 0.993, 0.1431], ["Y", 0.1296, 0.7619, 0.4301], ["Ta", 0.7588, 0.8217, 0.0844], ["O", 0.1941, 0.4638, 0.1999], ["O", 0.39, 0.5314, 0.8836], ["O", 0.7012, 0.5527, 0.8455], ["Ta", 0.5335, 0.2025, 0.3392], ["O", 0.0807, 0.0169, 0.1522], ["O", 0.3518, 0.1465, 0.3461], ["O", 0.5835, 0.0285, 0.6815], ["O", 0.9165, 0.8361, 0.1255], ["O", 0.5862, 0.3717, 0.7497], ["Ta", 0.6195, 0.5309, 0.6819], ["O", 0.6799, 0.9588, 0.0292], ["O", 0.4931, 0.4869, 0.5747], ["O", 0.2251, 0.0688, 0.687], ["O", 0.4858, 0.8759, 0.3182], ["O", 0.4609, 0.3614, 0.3808], ["O", 0.2519, 0.2058, 0.1005], ["Y", 0.8959, 0.6661, 0.7902], ["O", 0.0678, 0.5563, 0.4152], ["Ta", 0.2819, 0.6271, 0.2063], ["O", 0.3134, 0.6576, 0.3677], ["Y", 0.5773, 0.5081, 0.2706], ["O", 0.8603, 0.0406, 0.4846], ["O", 0.2259, 0.336, 0.6818], ["O", 0.8363, 0.3462, 0.8102], ["O", 0.0001, 0.2042, 0.7181], ["Y", 0.4862, 0.9172, 0.1083], ["Ta", 0.6917, 0.0829, 0.5411], ["Y", 0.9059, 0.3829, 0.6192], ["Ta", 0.2918, 0.0682, 0.9823], ["O", 0.7929, 0.7618, 0.6626], ["Ta", 0.8782, 0.8786, 0.5637], ["O", 0.3749, 0.7454, 0.1079], ["O", 0.9683, 0.3862, 0.2015], ["O", 0.0111, 0.5248, 0.7148], ["O", 0.5691, 0.6615, 0.4124], ["Ta", 0.2107, 0.0909, 0.2613], ["O", 0.6429, 0.309, 0.2341], ["Y", 0.0321, 0.2187, 0.0777], ["O", 0.9317, 0.8221, 0.4077]]}, "run_times": ["r²SCAN and HSE06 on the channel's crystal in our DFT code (8 atoms): 8 s on 16 vCPUs (Intel Xeon).", "melt, quench and vibrations of the glass with PET-MAD, 6 runs (96 atoms): 1,339 to 1,531 s each on 4 vCPUs (AMD EPYC).", "r²SCAN relaxation of the glass in our DFT code, 6 runs (96 atoms): 94 to 526 s each on 16 vCPUs (AMD EPYC, Intel Xeon).", "levels of the glass in our DFT code, once with HSE06 and twice with dielectric-dependent PBE0, 6 runs (96 atoms): 187 to 313 s each on 16 vCPUs (AMD EPYC, Intel Xeon).", "melt and quench of the insulator on the channel with PET-MAD, 10 runs (270 atoms): 645 to 1,367 s each on 16 vCPUs (AMD EPYC, Intel Xeon).", "r²SCAN relaxation of the stack in our DFT code, 10 runs (366 atoms): 173 to 616 s each on 16 vCPUs (AMD EPYC, Intel Xeon)."]}